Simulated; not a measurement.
{"material": "ZnO with Li on 8.33% of the cation sites and Sc on 8.33% of the cation sites, stress-free", "series": ["ZnO with 4 Li on cation sites and 4 X on cation sites, in a cell of 48 formula units, stress-free: the element X changes", "ZnO with n Li on cation sites and n Sc on cation sites, in a cell of 48 formula units, stress-free: the number n changes"], "method": "Plane-wave PAW DFT in our DFT code, with static nuclei, in a neutral periodic cell of 48 formula units, Zn40Li4Sc4O48. Structures were searched with the learned potential PET-MAD, which also proposed the steps, and relaxed on r²SCAN+rVV10's forces at the k-point (¼, ¼, ¼). Values in r²SCAN, PBEsol and LDA are each relaxed again in that functional, on its own lattice, and HSE06's are single points on the r²SCAN+rVV10 structures. Energies, gaps and charges are taken on four k-points that include Γ, after a search for lower electronic states, which also tries spin in the main method, and in the others if the gap is narrow. A gap is between the last filled and the first empty level there, a defect's included. The smooth cutoff is centred at 570 eV, or 510 eV in HSE06. The cell's size and c/a are free, and it keeps its hexagonal shape. The cations are in one fixed quasi-random arrangement. Coordinations are Hoppe's effective ones, with their weighted bond lengths. The dopants' and vacancies' sites aren't searched again in the reversed state, so it can differ in energy. Uniform reversal is a climbing elastic band on which the columns of atoms along c are held in step. The atoms are otherwise free. A barrier is its top over the starting state. That top wasn't tested for a second unstable direction, so a lower way may lie beside it. The polarisation is half the charge that a reversal moves along c, by Berry phases. Those phases, and the images' and the reversed state's energies, are at (¼, ¼, ¼). The steepest slope is the field along c at which the band's own path would run downhill throughout. Nothing is relaxed in a field, so it only estimates the intrinsic coercive field. Real films switch by nuclei and moving walls, at lower fields. The free path holds no atoms, and its barrier depends on the cell's size. It was searched with PET-MAD, on which its way between the saddles rests. The other methods have only the saddle that is highest in the main one.", "known_errors": ["The checks against measurements give mean differences, for r²SCAN+rVV10 unless another method is named. Our marks were set beforehand. A value's is in brackets, and changes between compositions or stresses have to be within 50% of their size, with 80% going the right way.", "The polarisation, against the remanent one of AlScN, AlBN, AlYN, AlGdN, GaScN and ZnMgO films: 7% off on 15 values (mark 10%); the changes are 37% off; 6 of 6 go the right way. This met our marks.", "The steepest slope of a uniform reversal's energy against its polarisation, in stress-free cells, against alloy films' coercive fields: 4.0 times as large on 9 values (mark 50%). This missed our marks. In clamped AlScN it's 6 times. Films switch by nuclei and moving walls.", "That slope's relative changes, against those of coercive fields: the changes are 39% off; 12 of 14 go the right way. This met our marks.", "Barriers have no measured values. Other dopants weren't checked, nor the effects of vacancies.", "VASP's r²SCAN+rVV10 differs by 1% on 6 barriers (of 228 meV per formula unit on average).", "In undoped crystals, on 24 barriers (of 409 meV per formula unit on average), the differences from the RPA are 3% for r²SCAN+rVV10, 4% for r²SCAN, 8% for PBEsol, 4% for LDA and 2% for HSE06.", "The free path is searched twice, the second time harder, and the lower sound one is kept. ", "Our DFT code warns that the Berry phases' mesh is coarse, but 2×2×4 k-points changed 7 polarisations by 0.2% at most.", "Another quasi-random arrangement of the dopants changed 12 uniform barriers by 4% on average, and 19 meV per formula unit at most."], "doubts": ["Some of these results are doubtful; see the notes after them."], "starting_state": {"r²SCAN+rVV10": {"a_A": 3.254, "c_A": 5.13, "c_over_a": 1.576, "mean_u": 0.3896, "least_and_most_buckling_of_a_column_A": [0.23, 0.62], "volume_per_cation_site_A3": 23.53, "by_element": {"Zn": {"coordination": 3.9, "bond_A": 1.965, "bader_charge_e": 1.28}, "Li": {"coordination": 3.7, "bond_A": 1.96, "bader_charge_e": 0.89}, "Sc": {"coordination": 4.1, "bond_A": 1.998, "bader_charge_e": 2.03}, "O": {"coordination": 4.0, "bond_A": 1.971, "bader_charge_e": -1.31}}}, "gap_eV": {"r²SCAN+rVV10": 1.48, "HSE06": 2.77}}, "uniform_reversal": {"by the layered hexagonal structure": {"motion": "Each buckled layer flattens, and buckles the other way.", "barrier_meV_per_formula_unit": {"r²SCAN+rVV10": 48.3, "r²SCAN": 58.6, "PBEsol": 62.3, "LDA": 59.8, "HSE06": 67.6}, "polarisation_uC_per_cm2": {"r²SCAN+rVV10": 76.9, "r²SCAN": 76.8, "PBEsol": 78.0, "LDA": 80.1}, "steepest_slope_as_a_field_there_and_back_MV_per_cm": {"r²SCAN+rVV10": [9.2, 8.3], "r²SCAN": [10.7, 9.5], "PBEsol": [10.9, 9.8], "LDA": [10.8, 9.8]}, "reversed_state's_energy_meV_per_formula_unit": {"r²SCAN+rVV10": -1.7, "r²SCAN": -0.8, "PBEsol": -0.2, "LDA": -1.5}, "r²SCAN+rVV10": {"anions'_mean_travel_against_the_cations_A": 1.123, "effective_charge_of_an_anion_over_that_travel_e": -2.01, "images": {"charge_switched_uC_per_cm2": [0.0, 5.8, 13.1, 22.0, 33.8, 49.8, 69.2, 97.2, 115.6, 129.4, 139.6, 147.6, 153.8], "energy_meV_per_formula_unit": [0.0, 3.4, 12.2, 24.1, 36.4, 45.8, 48.5, 44.8, 35.3, 22.3, 10.1, 1.4, -1.7], "largest_force_left_eV_per_A": 0.03}}, "top": {"r²SCAN+rVV10": {"a_A": 3.419, "c_A": 4.46, "c_over_a": 1.305, "mean_u": 0.4895, "least_and_most_buckling_of_a_column_A": [-0.07, 0.09], "volume_per_cation_site_A3": 22.57, "by_element": {"Zn": {"coordination": 4.3, "bond_A": 2.018, "bader_charge_e": 1.3}, "Li": {"coordination": 4.0, "bond_A": 2.027, "bader_charge_e": 0.9}, "Sc": {"coordination": 4.7, "bond_A": 2.028, "bader_charge_e": 2.04}, "O": {"coordination": 4.3, "bond_A": 2.021, "bader_charge_e": -1.33}}}, "gap_eV": {"r²SCAN+rVV10": 1.51, "HSE06": 2.74}}}}, "lowest_free_path_found": {"search": "PET-MAD relaxed 10 paths, towards 1 reversed state. The one that was kept, by its r²SCAN+rVV10 top, began as the route by the layered hexagonal structure, taken as a moving front. It has 1 high summit in PET-MAD, of which r²SCAN+rVV10 refined 1.", "barrier_meV_per_formula_unit": {"r²SCAN+rVV10": 44.9, "LDA": 55.9, "HSE06": 64.2}, "r²SCAN+rVV10": {"barrier_eV_per_cell": 2.16, "barrier_over_the_lowest_uniform_one": 0.93, "columns_at_the_top": {"under a fifth of the way": 0, "on their way": 24, "over four fifths of the way": 0}}, "top": {"r²SCAN+rVV10": {"a_A": 3.42, "c_A": 4.455, "c_over_a": 1.303, "mean_u": 0.5038, "least_and_most_buckling_of_a_column_A": [-0.13, 0.03], "volume_per_cation_site_A3": 22.56, "by_element": {"Zn": {"coordination": 4.3, "bond_A": 2.019, "bader_charge_e": 1.3}, "Li": {"coordination": 4.1, "bond_A": 2.032, "bader_charge_e": 0.9}, "Sc": {"coordination": 4.8, "bond_A": 2.036, "bader_charge_e": 2.04}, "O": {"coordination": 4.4, "bond_A": 2.023, "bader_charge_e": -1.33}}}, "gap_eV": {"r²SCAN+rVV10": 1.5, "HSE06": 2.73}}}, "changes": {"from": "ZnO, stress-free", "the barrier to uniform reversal by the layered hexagonal structure, in meV per formula unit": {"r²SCAN+rVV10": -59.3, "r²SCAN": -60.2, "PBEsol": -59.4, "LDA": -64.6, "HSE06": -63.6, "methods_agree_on_the_sign": "yes"}, "the barrier on the lowest free path found, in meV per formula unit": {"r²SCAN+rVV10": -22.0, "LDA": -11.3, "HSE06": 8.5, "methods_agree_on_the_sign": "no among these, but there is no value in r²SCAN and PBEsol"}, "the polarisation that reverses by the layered hexagonal structure, in μC/cm²": {"r²SCAN+rVV10": -8.5, "r²SCAN": -8.1, "PBEsol": -7.6, "LDA": -8.2, "methods_agree_on_the_sign": "yes"}}, "r²SCAN+rVV10_structure_at_the_top_by_the_layered_hexagonal_structure": {"cell_A": [[10.257, 0.0, 0.0], [0.0, 11.843, 0.0], [0.0, 0.0, 8.92]], "fractional_positions": {"Zn": "0.0016 0.9974 0.9738; 0.1692 0.2457 0.9749; 0.0022 0.1632 0.2254; 0.1673 0.4123 0.2191; 0.9996 0.9970 0.4765; 0.1671 0.2448 0.4762; 0.0017 0.1645 0.7254; 0.1673 0.4132 0.7331; 0.0027 0.5018 0.9691; 0.1664 0.7542 0.9580; 0.0012 0.6696 0.2254; 0.1693 0.9224 0.2335; 0.9998 0.5000 0.4824; 0.1648 0.7549 0.4904; 0.0012 0.6676 0.7258; 0.1706 0.9204 0.7172; 0.3355 0.0010 0.9711; 0.4993 0.2494 0.9666; 0.3358 0.1643 0.2337; 0.4987 0.4116 0.2167; 0.5024 0.2488 0.4838; 0.3370 0.1654 0.7171; 0.3354 0.5003 0.9642; 0.4948 0.7561 0.9550; 0.4981 0.9246 0.2244; 0.4983 0.7571 0.4939; 0.5007 0.9226 0.7258; 0.8320 0.2414 0.9684; 0.6625 0.1615 0.2156; 0.6644 0.9990 0.4717; 0.8312 0.2434 0.4824; 0.6618 0.1628 0.7337; 0.8340 0.4136 0.7293; 0.6624 0.4982 0.9569; 0.8368 0.7549 0.9682; 0.8324 0.9219 0.2169; 0.6657 0.4984 0.4939; 0.8353 0.7535 0.4828; 0.6665 0.6686 0.7294; 0.8300 0.9215 0.7333", "Li": "0.3354 0.0009 0.4784; 0.5011 0.4125 0.7357; 0.3320 0.6694 0.7151; 0.6645 0.9986 0.9778", "Sc": "0.3284 0.6712 0.2175; 0.3348 0.4965 0.4923; 0.8343 0.4125 0.2214; 0.6665 0.6703 0.2217", "O": "0.0007 0.9998 0.2192; 0.1661 0.2490 0.2196; 0.9988 0.1659 0.4698; 0.1631 0.4151 0.4661; 0.9993 0.9997 0.7195; 0.1657 0.2501 0.7197; 0.0010 0.1663 0.9695; 0.1679 0.4173 0.9731; 0.0020 0.5010 0.2190; 0.1624 0.7542 0.2182; 0.9997 0.6650 0.4680; 0.1663 0.9169 0.4712; 0.9991 0.4984 0.7216; 0.1661 0.7493 0.7205; 0.0002 0.6662 0.9715; 0.1668 0.9166 0.9681; 0.3319 0.0017 0.2115; 0.4999 0.2491 0.2182; 0.3346 0.1706 0.4712; 0.5038 0.4179 0.4619; 0.3342 0.0012 0.7269; 0.5019 0.2519 0.7209; 0.3337 0.1689 0.9680; 0.4985 0.4192 0.9788; 0.3312 0.5009 0.2242; 0.4984 0.7528 0.2180; 0.3330 0.6662 0.4626; 0.4980 0.9161 0.4674; 0.3307 0.4996 0.7120; 0.5017 0.7483 0.7213; 0.3319 0.6657 0.9861; 0.5010 0.9163 0.9708; 0.6670 0.9985 0.2277; 0.8347 0.2463 0.2184; 0.6670 0.1679 0.4649; 0.8330 0.4157 0.4601; 0.6675 0.0007 0.7101; 0.8334 0.2503 0.7213; 0.6658 0.1674 0.9727; 0.8340 0.4160 0.9803; 0.6665 0.5001 0.2178; 0.8355 0.7511 0.2188; 0.6661 0.6655 0.4592; 0.8342 0.9151 0.4673; 0.6726 0.5021 0.7235; 0.8328 0.7492 0.7207; 0.6663 0.6668 0.9802; 0.8343 0.9170 0.9711"}}, "notes_on_the_results": {"doubts": ["In r²SCAN and PBEsol no saddle was found near the free path's top, so it has no value there."]}, "run_times": ["one route's r²SCAN+rVV10 relaxations and elastic bands in our DFT code, with starts and steps from PET-MAD (96 atoms): 627 s on 8 vCPUs (AMD EPYC 9755).", "a search for paths with PET-MAD, and its r²SCAN+rVV10 saddles in our DFT code, 2 runs (96 atoms): 2,424 to 6,247 s each on 16 vCPUs (AMD EPYC 9755, Intel Xeon Platinum 8259CL).", "r²SCAN+rVV10 single points in our DFT code, with a search for lower electronic states and Bader charges (96 atoms): 1,468 s on 8 vCPUs (AMD EPYC 9755).", "the phases, bands and saddle relaxed again in r²SCAN, in our DFT code, with steps from PET-MAD (96 atoms): 702 s on 8 vCPUs (AMD EPYC 9755).", "r²SCAN single points in our DFT code, with a search for lower electronic states (96 atoms): 318 s on 8 vCPUs (AMD EPYC 9755).", "the phases, bands and saddle relaxed again in PBEsol, in our DFT code, with steps from PET-MAD (96 atoms): 459 s on 8 vCPUs (AMD EPYC 9755).", "PBEsol single points in our DFT code, with a search for lower electronic states (96 atoms): 108 s on 8 vCPUs (AMD EPYC 9755).", "the phases, bands and saddle relaxed again in LDA, in our DFT code, with steps from PET-MAD (96 atoms): 808 s on 8 vCPUs (AMD EPYC 9755).", "LDA single points in our DFT code, with a search for lower electronic states (96 atoms): 102 s on 8 vCPUs (AMD EPYC 9755).", "HSE06 single points in our DFT code, with a search for lower electronic states (96 atoms): 43 s on one H100.", "r²SCAN+rVV10 single points in our DFT code, with a search for lower electronic states and Berry phases (96 atoms): 732 s on 8 vCPUs (AMD EPYC 9755).", "r²SCAN single points in our DFT code, with a search for lower electronic states and Berry phases (96 atoms): 575 s on 8 vCPUs (AMD EPYC 9755).", "PBEsol single points in our DFT code, with a search for lower electronic states and Berry phases (96 atoms): 175 s on 8 vCPUs (AMD EPYC 9755).", "LDA single points in our DFT code, with a search for lower electronic states and Berry phases (96 atoms): 160 s on 8 vCPUs (AMD EPYC 9755)."]}